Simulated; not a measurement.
{"formula": "Rb3Ru2Cl9", "space_group": "P6_3/mmc", "property": "effective masses", "method": {"name": "r²SCAN+rVV10 without spin–orbit coupling or phonons, as the bare bands' conductivity masses, averaged over each edge's carriers at 300 K", "program": "The DFT code and BoltzTraP2 26.3.1"}, "notes": ["A carrier's mass is the harmonic mean over directions.", "The distance to the next band is the least at one k-point, among the states within 0.1 eV of the edge.", "A density-of-states mass gives the effective density of states at 300 K, and can lie under the conductivity mass where a band isn't parabolic."], "caution": "Some of these results are doubtful; see the notes after them.", "structure": {"cell": {"a": 6.962, "c": 16.932}, "sites": [["Rb", "2b", 0, 0, 0.25], ["Rb", "4f", "1/3", "2/3", 0.0719], ["Ru", "4f", "1/3", "2/3", 0.6724], ["Cl", "6h", 0.5007, 0.0014, 0.25], ["Cl", "12k", 0.1751, 0.3502, 0.5925]], "relaxed_in": "r²SCAN+rVV10", "starting_structure": "a calculated one from the Alexandria database"}, "values": {"electron_mass_mₑ": 6.8, "electron_masses_by_direction_mₑ": {"in the ab plane": 4.8, "along c": 38}, "electron_density_of_states_mass_mₑ": 5.4, "effective_density_of_conduction_states_at_300_K_per_cm3": 3.2e+20, "conduction_bottom_at": "Γ", "distance_to_the_next_conduction_band_eV": 0.0, "hole_mass_mₑ": 5.4, "hole_masses_by_direction_mₑ": {"in the ab plane": 6.2, "along c": 4.3}, "hole_density_of_states_mass_mₑ": 7.9, "effective_density_of_valence_states_at_300_K_per_cm3": 5.5e+20, "valence_top_at": "M", "distance_to_the_next_valence_band_eV": 0.0}, "ground_state": {"method": "r²SCAN+rVV10", "program": "dft", "energy_above_hull_meV_per_atom": 0, "magnetic_order": "none"}, "notes_on_the_results": {"notes": ["The gap of these bands, 0.54 eV, is well under HSE06's with spin–orbit coupling, 1.70, but HSE06 can overstate the gaps of such compounds, so either may be the nearer.", "The remaining notes are on the crystal's structure and ground state.", "At its size, the gap in r²SCAN+rVV10 is typically 20 to 40% too narrow, by our tests, and can be under half the real one."], "on_the_method": {"known_error": "We have no test on bands as narrow as its electrons' and holes', whose masses depend strongly on the functional, and whose real carriers often hop as small polarons."}}, "run_times": {"this_property": ["r²SCAN+rVV10 single point with band energies, 5 runs (28 atoms, 50 k-points): from 21 s (bands at 14 k-points) to 2.0 min (bands at 320 k-points) on 16 vCPUs (Intel Xeon), summing to 5.3 min.", "BoltzTraP2, band interpolation and Boltzmann transport (28 atoms, 10 bands, 65 irreducible k-points): 5 s on 4 vCPUs (AMD EPYC).", "Together these used 86 vCPU-minutes."]}}